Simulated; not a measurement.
{"formula": "CsIrP", "space_group": "P4/nmm", "property": "electric field gradients and quadrupole couplings", "method": {"name": "r²SCAN+rVV10", "program": "dft", "known_error": "These runs use the DFT code's usual PAW data, as the ground state did."}, "notes": ["The gradients are for atoms at rest. Vzz is the tensor's principal value of largest size. A coupling is the size of eQVzz/h, for the isotope's tabulated quadrupole moment Q (Stone, IAEA, INDC(NDS)-0833, 2021).", "Spin–orbit coupling is left out, which can move the gradients at and beside Ir. In our tests it moved some heavy elements' by next to nothing, and Bi's in Bi₂Se₃ by over half.", "The gradients are those of the magnetic state, whose order, uneven filling of the orbitals or slight distortion can give a site a gradient or an asymmetry that the structure's symmetry forbids. Where it makes a site's atoms differ, the largest is given. An NQR line leaves out the hyperfine field of that order, which would split it."], "caution": "Some of these results are doubtful; see the notes after them.", "values": {"sites": {"Cs": {"Vzz_1e21_V_per_m2": -9.4, "asymmetry": 0.0, "isotope": "133Cs", "quadrupole_coupling_size_MHz": 0.78, "highest_NQR_line_MHz": 0.167}, "Ir": {"Vzz_1e21_V_per_m2": 6.56, "asymmetry": 0.0, "Vzz_axis": "along c", "isotope": "191Ir", "quadrupole_coupling_size_MHz": 130, "highest_NQR_line_MHz": 64.8}, "P": {"Vzz_1e21_V_per_m2": -3.73, "asymmetry": 0.0}}}, "structure": {"origin_choice": 2, "cell": {"a": 3.959, "c": 11.815}, "sites": [["Cs", "2c", 0.25, 0.25, 0.284], ["Ir", "2a", 0.75, 0.25, 0], ["P", "2c", 0.25, 0.25, 0.8928]], "relaxed_in": "r²SCAN+rVV10", "starting_structure": "a calculated one from the Alexandria database"}, "ground_state": {"method": "r²SCAN+rVV10", "program": "dft", "energy_above_hull_meV_per_atom": 0, "magnetic_order": "ferromagnetic", "kind_of_order_is_decided_in_this_method": false}, "notes_on_the_results": {"notes": ["The gradient at Ir is less sure than the known error says.", "At Cs and P, a coarser mesh of k-points may change the gradient by up to a quarter, or by 0.04 × 10²¹ V/m² where it is small.", "The remaining notes are on the crystal's structure and ground state.", "The magnetic order is undecided, since no order with opposed spins was tried. DFT often gives a metal weak moments that the real one lacks, so this one's may not be real."]}, "run_times": {"this_property": ["r²SCAN+rVV10 single point with electric field gradients (6 atoms, 2,250 k-points, spin-polarised): 4.5 min on 4 vCPUs (Intel Xeon).", "r²SCAN+rVV10 single point with electric field gradients on a coarser k-mesh as a check (6 atoms, 1,014 k-points, spin-polarised): 1.8 min on 4 vCPUs (Intel Xeon).", "Together these used 25 vCPU-minutes."]}}